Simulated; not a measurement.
{"step": "MoO2Br* → MoO2* + Br*", "face": "Mo(321)", "about": "Part of a network of reactions for the thermal atomic layer deposition of Mo on itself. The slab was cut from the crystal at rev-vdW-DF2's lattice (a = 3.149 Å), and is 8.2 Å thick, with its lowest 45% of atoms held. It has narrow (110) terraces, between close-packed steps. In rev-vdW-DF2's tests of this slab with Cl, CO and an adatom, a finer k-mesh than the energies' moved an energy of adsorption by up to 0.02 eV (0.9%), a wider cell (where the site was the same) by 0.010 eV (0.5%), and more held layers by 0.007 eV (0.4%), where the percentages are of those energies' mean size.", "method": "Plane-wave PAW DFT in our DFT code. rev-vdW-DF2 made the structures and vibrations, from starts that learned potentials proposed, and r²SCAN+rVV10, optB88-vdW and RPBE are single points on those structures. optB88-vdW is close kin to rev-vdW-DF2, so their agreement shows little, and RPBE has no dispersion, so it binds large fragments too weakly. A star marks what is adsorbed. Each fragment is alone in its cell on a clean face, where a film that grows is crowded and rough. Energies are electronic, with no zero-point energy unless they say so. The slab is Mo66, with its lowest 30 atoms held, in a cell of 1.11 nm² by 22.5 Å, with a dipole correction. Its k-mesh is 2×2 shifted for structures and 3×3 for energies, which are extrapolated from a Gaussian smearing of 0.2 eV. Each energy had a search for lower electronic states. rev-vdW-DF2's also tested for a magnet, and the other methods have spin only where it found one. Wavenumbers are with the slab held still, so by the reduced mass the stretch of a bond to one of its atoms is too low, by up to about half where that atom is much the lighter. Reactants and products are each at their lowest found, and apart, from runs that aren't among those timed here. Atoms count as bonded within 1.22 times the sum of their covalent radii plus 0.1 Å, and hollows of different stacking aren't told apart.", "search": "The learned potential PET-MAD began 18 scans and 40 guesses with the bonds half made, and refined the lowest, which it also tried at 24 other places. Another learned potential climbed from 32 copies of the lowest tops. DFT tried 3 of the lowest paths, and a lower one may exist. Moves between sites and conformers are taken to be faster than the step. One calculator jumped between all these structures, which is the likely cause of any warning on its trajectory's energy.", "known_errors": ["Against 15 barriers of small molecules on Ru, Rh, Ir and NiAl, derived from measurements (three are those of functionals that match molecular beams, one of them RPBE), the mean absolute error was 0.41 eV (46% of the mean size) in rev-vdW-DF2, 0.50 (55%) in r²SCAN+rVV10, 0.35 (39%) in optB88-vdW and 0.16 (18%) in RPBE. On average rev-vdW-DF2 put the 7 from the gas 0.56 eV (77%) too low, the 5 splittings on the surface 0.29 eV (31%) too low and the 3 recombinations 0.28 eV (22%) too high. In rev-vdW-DF2, 29 differences between them of over 0.2 eV (0.87 on average) were 58% off, and 86% had the right sign. So rev-vdW-DF2 missed our pass mark (0.2 eV and 25%, with differences under 50% off and 85% right in sign). RPBE met it. Trends between faces are barely tested. No measured case had a halogen, a precursor or a large ligand, or was on Mo or a silicide.", "In all 26 whole reactions that were checked against tabulated enthalpies (of metal halides, carbonyls and RuO₄), all four methods put the way from the gaseous precursor to the film too far uphill, by a mean 1.6 to 1.9 eV a molecule (47% to 57% of the mean size). Their spread doesn't show this error, and how it's shared among the steps is unknown.", "A random 162 steps were searched again on PET-MAD alone, about three times as hard and from another seed. In rev-vdW-DF2 its top was over 0.1 eV lower (about 14% of a typical barrier) in 24, and that much higher in 11. Only 10 of the lower ones were converged saddles that lead to the products, and those were at most 0.5 eV lower.", "As a test of the program alone, VASP made r²SCAN+rVV10 single points on the same structures for 1099 steps of smaller fragments without spin. Its barriers differed from our DFT code's by a mean 0.004 eV (0.6% of their mean size), and by at most 0.03."], "outcome": "The top is a saddle that was converged on DFT's forces, with a negative curvature along its mode. DFT relaxations from its two sides gave the structures before and after it. Those could stop at 0.05 eV/Å, so either may be a shelf and no true minimum.", "top_above_the_reactants_eV": {"rev-vdW-DF2": 0.08, "r²SCAN+rVV10": 0.01, "optB88-vdW": 0.11, "RPBE": 0.1, "range": "0.10 eV, of values near zero (0.10 eV without RPBE)"}, "reaction_energy_eV": {"rev-vdW-DF2": -0.84, "r²SCAN+rVV10": -0.95, "optB88-vdW": -0.84, "RPBE": -1.03, "range": "0.19 eV, 21% of their mean size (0.11 eV without RPBE)", "signs": "agree"}, "rates": {"about": "By transition-state theory, at kT/h over the highest in free energy of the top and the two sides, with no tunnelling, diffusion or count of equivalent paths. Where two fragments meet, a constant is per site, and is to be multiplied by both coverages. The adsorbate's atoms vibrate harmonically on a rigid slab, with imaginary modes and those under 50 cm⁻¹ raised to that, which understates the entropy of what is loosely bound.", "°C": [200, 300, 400], "forward": {"rev-vdW-DF2_zero_point_change_to_the_top_eV": -0.01, "rev-vdW-DF2_prefactor_over_the_top_at_300_°C_per_s": "2.8e+12", "log10_rate_constant_per_s": {"rev-vdW-DF2": [11.6, 11.8, 11.9], "r²SCAN+rVV10": [12.3, 12.4, 12.4], "optB88-vdW": [11.3, 11.5, 11.7], "RPBE": [11.5, 11.6, 11.8], "range": [1.0, 0.9, 0.7], "range_without_RPBE": [1.0, 0.9, 0.7]}}, "backward": {"rev-vdW-DF2_zero_point_change_to_the_top_eV": -0.01, "rev-vdW-DF2_prefactor_over_the_top_at_300_°C_per_s": "3.8e+12", "log10_rate_constant_per_s": {"rev-vdW-DF2": [2.8, 4.5, 5.7], "r²SCAN+rVV10": [2.4, 4.2, 5.5], "optB88-vdW": [2.5, 4.3, 5.5], "RPBE": [0.7, 2.8, 4.2], "range": [2.1, 1.7, 1.5], "range_without_RPBE": [0.4, 0.3, 0.2]}}}, "in_rev-vdW-DF2": {"apart": {"MoO2Br*": "Mo to 6 Mo; Br to 1 Mo; O to 3 Mo; O to 2 Mo", "MoO2*": "Mo to 6 Mo; O to 3 Mo; O to 2 Mo", "Br*": "Br to 2 Mo"}, "along_the_path": {"before": {"eV_against_the_top_on_the_structures_mesh": -0.01, "parting_Mo1–Br2_Å": 2.83, "bonded": "Mo to 6 Mo; Br to 3 Mo; O to 3 Mo; O to 2 Mo"}, "top": {"eV_against_the_top_on_the_structures_mesh": 0.0, "parting_Mo1–Br2_Å": 3.0, "bonded": "Mo to 6 Mo; Br to 3 Mo; O to 3 Mo; O to 2 Mo"}, "after": {"eV_against_the_top_on_the_structures_mesh": -0.54, "parting_Mo1–Br2_Å": 5.23, "bonded": "Mo to 6 Mo; Br to 2 Mo; O to 3 Mo; O to 2 Mo"}}, "at_the_top": {"bonds_to_the_slab_Å": {"Mo1–Mo(s)": [2.5, 2.55, 2.7, 2.75, 3.19, 3.28], "Br2–Mo(s)": [2.83, 2.85, 3.11], "O3–Mo(s)": [2.05, 2.13, 2.19], "O4–Mo(s)": [2.0, 2.18]}, "own_bonds_Å": {"Mo1–Br2": 3.0, "Mo1–O3": 2.1, "Mo1–O4": 2.01}, "bader_charge_e": -2.03, "bader_charges_e": {"Mo1": 0.73, "Br2": -0.55, "O3": -1.13, "O4": -1.09}, "work_function_eV": {"clean": 4.45, "with_it": 4.54}, "d_band_centre_of_the_bonded_atoms_when_clean_eV": -0.19, "largest_move_of_a_slab_atom_Å": 0.16, "wavenumbers_cm-1": "38i 48 107 125 158 198 244 326 416 442 471 509", "structure_Å": "Mo1 0.00 0.00 0.72; Br2 0.97 2.58 1.90; O3 2.00 -0.51 0.34; O4 -1.74 -0.64 1.51; Mo(s) -1.06 0.54 -1.48; Mo(s) 0.98 -1.39 -1.39; Mo(s) -0.11 2.96 -0.69; Mo(s) 1.99 1.24 -0.72; Mo(s) -1.15 -2.19 0.09; Mo(s) -3.13 -0.22 0.14; Mo(s) 2.88 3.52 0.00; Mo(s) 3.87 -0.79 -0.65"}}, "run_times": ["a search for a fragment's poses with the learned potential PET-MAD (70 atoms): 369 s on 16 vCPUs (AMD EPYC).", "a search for a step's saddles with the learned potential PET-MAD (70 atoms): 563 s on 16 vCPUs (AMD EPYC).", "rev-vdW-DF2 search for a saddle and its ends in our DFT code, with the learned potential PET-MAD choosing the steps (70 atoms): 585 s on 16 vCPUs (AMD EPYC).", "rev-vdW-DF2 relaxation of a slab in our DFT code (66 atoms): 29 s on 16 vCPUs (AMD EPYC).", "rev-vdW-DF2 single point on a slab in our DFT code, with a search for lower electronic states, 3 runs (66 to 70 atoms): 15 to 264 s each on 16 vCPUs (AMD EPYC).", "r²SCAN+rVV10 single point on a slab in our DFT code, with a search for lower electronic states, 2 runs (66 to 70 atoms): 101 to 109 s each on 16 vCPUs (AMD EPYC).", "optB88-vdW single point on a slab in our DFT code, with a search for lower electronic states, 2 runs (66 to 70 atoms): 31 to 43 s each on 16 vCPUs (AMD EPYC).", "RPBE single point on a slab in our DFT code, with a search for lower electronic states, 2 runs (66 to 70 atoms): 29 to 137 s each on 16 vCPUs (AMD EPYC, Intel Xeon).", "searches for saddles and their ends with a learned potential, and not DFT (70 atoms): 14 s on one shared H100.", "rev-vdW-DF2 force constants of an adsorbate by finite differences in our DFT code (70 atoms): 268 s on 16 vCPUs (AMD EPYC)."]}